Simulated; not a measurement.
{"property": "adsorption energy", "adsorbate": "SiH3(NSi2H6)", "adsorbate_name": "trisilylamine", "adsorbate_formula": "H9NSi3", "surface": "bare NiAl(110)", "series": ["Adsorption of the monoaminosilanes on bare NiAl(110), changing the amino group", "Adsorption of SiH3(NSi2H6) on bare silicides and aluminides, changing the compound"], "definition": "The energy of the slab with one adsorbate, less those of the relaxed clean slab and the free adsorbate, so that a negative one means binding. It has no zero-point, thermal or spin–orbit term.", "method": "Plane-wave PAW DFT, with a dipole correction and Gaussian smearing of 0.2 eV, extrapolated to none. r²SCAN+rVV10 relaxed the slabs at a cutoff of 570 eV with a shifted 2×2 mesh, and their energies are single points with a Γ-centred 3×3 mesh. rev-vdW-DF2 and vdW-DF2 each relaxed the lowest structure and its references again, with no search of its own (so a looser form may be lower in it) and with the slab scaled to its own lattice, at 510 eV (570 for vdW-DF2). The free adsorbate is in a box, at Γ with 0.01 eV of smearing, relaxed from a conformer that the learned potential OrbMol chose. The DFT code's cutoffs are the middle of a smooth edge, and its single points have its search for lower electronic states. The slab's runs have no spin.", "slab": "The slab was cut from the bulk crystal, with 4 atomic layers. The lowest 2 are held at the bulk's places. Its cell has 32 Ni and 32 Al, and one adsorbate on one side, which is 1.08 per nm².", "search": "The learned potential PET-MAD with D3 and another learned potential proposed poses from 240 starts and 48 further moves. DFT took a few steps in 17 trials, and went on to relax 8. The search was for the whole molecule, and didn't look for its reactions, whose products may lie much lower. Starts were put in contact, so a barrier may lie between the gas and a structure here.", "known_errors": "Against 16 measured energies of NH₃ and small organic molecules on Cu, Ag, Au and Pt, r²SCAN+rVV10 failed our check. It missed them by 0.22 eV on average (31% of their mean), always binding too strongly, and changes between like cases by 0.22 eV (42%). The other methods' errors in the energies were 11% in rev-vdW-DF2, 34% in vdW-DF2 and 55% in RPBE (4 cases). None of those adsorbates had Si. Against the RPA on its own structures, on Cu, Ru, Mo and TiN, r²SCAN+rVV10 bound molecules more strongly by 0.42 eV on average (44%, in 38 cases), and atoms and radicals by 0.45 eV (12%, in 17). rev-vdW-DF2 did so by 21% and 13%. In 70 random cases, two searches that were at least as thorough as this one differed by over 0.05 eV in five (by up to 1.2 eV, or about 50%), and in a sixth only one of them found a minimum with the molecule whole. So a lower structure is missed in a few per cent or more. In 25 cases, 1.3 to 2 times the area moved the energy by 0.02 eV on average (1%), and 0.19 at most. On ten metallic faces two more held layers moved CO's and O's energies by 0.06 eV on average (2%), and by 0.13 at most.", "adsorption_energy_eV": {"r²SCAN+rVV10": -0.53, "rev-vdW-DF2": -0.52, "vdW-DF2": -0.43}, "agreement": "The 3 functionals agree on the sign. They span 0.10 eV, or 19% of r²SCAN+rVV10's value.", "lower_product_from_another_start": {"about": "So in r²SCAN+rVV10 the whole adsorbate is at best metastable. The barrier to this wasn't calculated and may be high, and other products may lie lower.", "binding": "It is split into H7NSi3 (bonded to the surface's Al and Ni) and 2 × H (bonded to the surface's Ni). Within the adsorbate 2 Si–H bonds opened.", "energy_from_the_same_zero_eV": {"r²SCAN+rVV10": -2.62, "rev-vdW-DF2": -2.13, "vdW-DF2": 0.07}}, "log10_of_the_desorption_rate_per_s": {"about": "Only an estimate, which takes the binding energy for the barrier. Its prefactor of 1e16 per second is assumed, and could be off by two or three powers of ten. Each 0.1 eV of error in the energy is about another, and r²SCAN+rVV10 mostly binds too strongly, so the true rate is probably higher, and may lie outside the range. A reaction may come first.", "150 °C": {"r²SCAN+rVV10": 10, "range_over_the_functionals": [10, 11]}, "300 °C": {"r²SCAN+rVV10": 11, "range_over_the_functionals": [11, 12]}}, "in_r²SCAN+rVV10": {"geometry": {"about": "A bond here is a distance within 0.4 Å of the sum of two covalent radii, or 0.3 Å with H.", "binding": "No atom of it is within bonding distance of the surface, and it has no ordinary hydrogen bond.", "pair_that_comes_nearest_to_a_bond_ang": {"adsorbate H to surface Al": 2.91}, "height_of_its_lowest_N_over_the_outermost_Al_and_Ni_ang": 3.49, "its_most_changed_bonds_free_and_adsorbed_ang": {"Si–N": [[1.733, 1.746], [1.733, 1.743], [1.733, 1.743]]}, "largest_move_in_the_slab_but_for_H_ang": {"Al": 0.02}, "shortest_distance_to_its_periodic_images_ang": 4.73}, "parts_of_the_energy_eV": {"straining_the_slab": 0.0, "straining_the_adsorbate": 0.07, "between_its_periodic_images_without_the_slab": -0.01, "joining_the_two_in_those_shapes": -0.59}, "rVV10's_term_within_the_whole_eV": -0.39, "bader_charges_e": {"net_on_the_adsorbate's_atoms": -0.07}, "dipole_of_the_free_adsorbate_debye": 0.01, "work_function_clean_and_covered_eV": [4.87, 4.6], "other_relaxed_structures": [{"binding": "No atom of it is within bonding distance of the surface, and it has no ordinary hydrogen bond.", "energy_from_the_same_zero_eV": -0.5}], "structure": {"about": "In Å, from the slab's nearest atom, with z along the outward normal.", "cell_ang": [[11.43, 0.0, 0.0], [-5.715, 8.082, 0.0], [0.0, 0.0, 27.0]], "adsorbate": ["Si 2.89 1.67 3.64", "H 1.65 2.27 3.07", "H 4.09 2.23 2.97", "H 2.95 2.00 5.09", "Si 4.31 -0.96 3.60", "N 2.84 -0.06 3.40", "Si 1.32 -0.88 3.60", "H 4.60 -1.20 5.04", "H 4.19 -2.27 2.91", "H 5.43 -0.18 3.02", "H 0.25 -0.12 2.90", "H 1.43 -2.25 3.05", "H 0.94 -0.97 5.04"], "nearest_atoms_of_the_slab": ["Al 0.00 0.00 0.00", "Al 5.72 0.00 0.00", "Ni 4.28 -2.02 -0.18", "Ni 4.28 2.02 -0.19", "Ni 1.43 -2.02 -0.19", "Ni 1.43 2.02 -0.19", "Al 2.86 0.00 0.02", "Al 2.86 -4.05 0.00", "Al 2.86 4.05 -0.01", "Al 5.72 -4.04 0.00", "Al 0.00 -4.04 0.00"]}}, "as_the_other_functionals_relaxed_it": {"rev-vdW-DF2": {"lattice_longer_by_percent": 0.8, "distance_from_its_H_to_Al_ang": 2.93}, "vdW-DF2": {"lattice_longer_by_percent": 2.8, "distance_from_its_H_to_Al_ang": 3.2}}, "orbital_levels_from_the_vacuum_eV": {"about": "An empty level within 1.2 eV of the vacuum is left out.", "r²SCAN+rVV10": {"free_adsorbate": {"highest_filled": -6.68}}}, "runs_below": "They are those on the slab with its adsorbate, and any that ran out of memory. The references' had like inputs, and are left out with their warnings. The first steps were stopped after six on purpose, which the DFT code can call a failure.", "run_times": ["relaxations with a learned potential, and not DFT (77 atoms): 48 s on one shared H100.", "search for poses with the learned potential PET-MAD-S 1.6.0 and D3 (77 atoms): 975 s on 16 vCPUs (AMD EPYC).", "r²SCAN+rVV10 first steps from several poses in the DFT code, 5 runs (77 atoms): 250 to 878 s each on 8 vCPUs (AMD EPYC, Intel Xeon).", "r²SCAN+rVV10 relaxation, 6 runs (77 atoms): 34 to 471 s each on 8 vCPUs (AMD EPYC, Intel Xeon).", "r²SCAN+rVV10 single point, 4 runs (77 atoms): 233 to 465 s each on 8 vCPUs (AMD EPYC, Intel Xeon).", "rev-vdW-DF2 relaxation, 2 runs (77 atoms): 90 to 571 s each on 8 vCPUs (AMD EPYC, Intel Xeon).", "rev-vdW-DF2 single point, 2 runs (77 atoms): 54 to 71 s each on 8 vCPUs (AMD EPYC).", "vdW-DF2 relaxation, 2 runs (77 atoms): 192 to 257 s each on 8 vCPUs (AMD EPYC, Intel Xeon).", "vdW-DF2 single point, 2 runs (77 atoms): 91 to 104 s each on 8 vCPUs (AMD EPYC)."]}